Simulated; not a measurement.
{"formula": "CdIn2S4", "space_group": "Fd-3m", "property": "an insulator's quasiparticle gap, as photoemission measures it", "method": {"name": "G₀W₀, starting from the crystal as relaxed in r²SCAN", "program": "dft", "settings": {"start": "r²SCAN"}, "as_run": ["G₀W₀ from r²SCAN, by the DFT code, on the structure that r²SCAN relaxed in the DFT code, with the screening's full dependence on frequency and without spin–orbit coupling or phonons."], "by_quantity": ["band gap, least direct gap: G₀W₀ from r²SCAN"], "in_general": "One step of many-body perturbation theory corrects a starting functional's band edges for screened exchange and correlation. Excitons, phonons and spin–orbit coupling, which usually lower absorption edges, are left out. Started from r²SCAN it averaged 0.1 eV above 24 simple solids' measured gaps, and started from HSE06 0.3, scattering by 0.2. From r²SCAN, shallow filled d levels left gaps too narrow, by 1.4 eV in CuCl and 0.5 in ZnO, probably partly because our basis is incomplete. The DFT code calculates the quasiparticle levels. Our own scripts extrapolate them in plane waves and k-points, interpolate the corrections onto the crystal's denser bands, and for heavy atoms may estimate spin–orbit coupling from its effect in r²SCAN.", "caveats": ["It is calculated as a normal spinel, with all the Cd on the tetrahedral sites. Real samples can be partly inverted."]}, "notes": ["G₀W₀ from r²SCAN, by the DFT code, on the structure that r²SCAN relaxed in the DFT code, with the screening's full dependence on frequency and without spin–orbit coupling or phonons."], "caution": "Some of these results are doubtful; see the notes after them.", "structure": {"origin_choice": 2, "cell": {"a": 10.918}, "sites": [["Cd", "8a", 0.125, 0.125, 0.125], ["In", "16d", 0.5, 0.5, 0.5], ["S", "32e", 0.2595, 0.2595, 0.2595]], "relaxed_in": "r²SCAN", "starting_structure": "a measured one from the Crystallography Open Database"}, "values": {"band_gap_by_G₀W₀_from_r²SCAN_in_eV": 2.34, "least_direct_gap_by_G₀W₀_from_r²SCAN_in_eV": 2.49, "excess_of_the_least_direct_gap_over_the_band_gap_by_G₀W₀_from_r²SCAN_in_eV": 0.14}, "notes_on_the_results": {"notes": ["Band gap by G₀W₀: 2.34 eV, indirect, from a point near k = (0.6, 0.6, 0) to Γ. The least direct gap is 2.49 eV, at Γ. Here k is in the reciprocal axes of the conventional cell.", "In r²SCAN, G₀W₀'s two edge states lie 1.77 eV apart. With bare exact exchange in place of r²SCAN's exchange and correlation they would lie 8.0 eV apart, so screening takes back 5.6 eV. The quasiparticles' weights Z are 0.76 at the top and 0.81 at the bottom.", "Convergence: 32 k-points, with the screening and the empty bands cut off at 100 eV, give an unconverged 2.29 eV. Extrapolating the mesh, from 16 and 32 points, changes that by 0.00 eV. Extrapolating the basis, by runs with harder PAW files and cutoffs of up to 260 eV on a coarser mesh, and by a remainder that is fitted to higher cutoffs in small cells, changes it by +0.05 eV. An edge lies between the mesh's points, where the correction is interpolated. The numerical error is about ±0.05 eV, mostly from the basis.", "Spin–orbit coupling changes r²SCAN's gap by under 0.02 eV."], "on_the_method": {"caveats": ["An edge lies between the mesh's points, where the correction is interpolated. The numerical error is about ±0.05 eV, mostly from the basis."], "uncertainty_of_the_calculation": {"band gap": "0.05 eV"}}}, "run_times": {"this_calculation": ["G₀W₀@r²SCAN quasiparticle energies with their ground state, 5 runs (14 atoms): from 14 s (1 k-point, 809 bands, 100 eV screening cutoff) to 5.1 min (1 k-point, 1,652 bands, 165 eV screening cutoff) on 4 vCPUs (AMD EPYC), summing to 10 min.", "G₀W₀@r²SCAN quasiparticle energies with their ground state, 2 runs (14 atoms): 2.4 min (1 k-point, 3,184 bands, 260 eV screening cutoff) and 4.7 min (32 k-points, 809 bands, 100 eV screening cutoff) on 16 vCPUs.", "r²SCAN single point with band energies, 3 runs (14 atoms, 3×3×3 k-mesh): from 5 s to 6 s (both of those: bands at 1 k-point) on 4 vCPUs, summing to 16 s.", "r²SCAN+SOC single point with band energies (14 atoms, 3×3×3 k-mesh, with a search for the band edges over many further k-points): 79 s on 16 vCPUs (AMD EPYC).", "Together these used 2.9 vCPU-hours."]}}